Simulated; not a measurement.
{"formula": "Ca2Pd4BiSb3", "space_group": "P-4m2", "property": "relaxed structure and formation energy", "method": {"name": "r²SCAN", "program": "our DFT code", "known_error": "On compounds other than oxides and halides in our tests, it missed measured formation enthalpies by 0.06 eV per atom and volumes by 1.6% on average. Its competing phases and elements may have used any of our builds. Put on one zero, their energies agreed within 0.13 meV per atom in nine of ten, but about one magnetic run in fifty ended in another state."}, "notes": ["A learned potential took the relaxation's first steps, and DFT finished it. No distortion of lower symmetry was looked for, except any that an order of spins or orbitals brings, so the crystal may be unstable against one.", "The values with spin–orbit coupling rest on a further run, with no atom moved. All the others leave it out. In our tests on six compounds, our DFT code and VASP differed by 0.01 eV per atom on average in the coupling's effect on the formation energy.", "The hull is built from a list of measured and predicted phases of these elements, in the same method. Most of those were relaxed by a learned potential and then loosely by DFT, which in a few left the potential's cell as it was.", "In our tests the cohesive energies of 22 transition metals missed by 0.4 eV per atom on average, and a compound carries its elements' errors in proportion.", "Without spin–orbit coupling, which lowers free atoms of Tl, Pb, Bi and Po, the cohesive energy is too high.", "The states at the Fermi level are averaged over about 0.1 eV.", "A label such as Pd1 counts that element's sites, in the structure's order.", "Our list of phases has no other structure of this formula, so none was compared."], "structure": {"cell": {"a": 4.585, "c": 11.007}, "sites": [["Ca", "2g", 0, 0.5, 0.2282], ["Pd", "1a", 0, 0, 0], ["Pd", "1b", 0.5, 0.5, 0], ["Pd", "2g", 0, 0.5, 0.6394], ["Bi", "1c", 0.5, 0.5, 0.5], ["Sb", "1d", 0, 0, 0.5], ["Sb", "2g", 0, 0.5, 0.8732]], "relaxed_in": "r²SCAN", "before_relaxation": {"source": "a calculated one from the Alexandria database", "space_group": "P-4m2", "cell": {"a": 4.65, "c": 10.95}, "sites": [["Ca", "2g", 0, 0.5, 0.2268], ["Pd", "1a", 0, 0, 0], ["Pd", "1b", 0.5, 0.5, 0], ["Pd", "2g", 0, 0.5, 0.6396], ["Bi", "1c", 0.5, 0.5, 0.5], ["Sb", "1d", 0, 0, 0.5], ["Sb", "2g", 0, 0.5, 0.8754]]}}, "values": {"formation_energy_eV_per_atom": -0.711, "energy_above_hull_meV_per_atom": 44, "cohesive_energy_eV_per_atom": 3.76, "band_gap_eV": 0.0, "states_at_fermi_level_per_eV_per_atom": 0.37, "unenhanced_sommerfeld_coefficient_mJ_per_K2_per_mol_of_atoms": 0.86, "density_g_per_cm3": 7.75, "volume_Å3_per_atom": 23.13, "magnetic_order": "none", "formation_energy_with_spin_orbit_eV_per_atom": -0.694, "band_gap_with_spin_orbit_eV": 0.0, "states_at_fermi_level_with_spin_orbit_per_eV_per_atom": 0.38, "dimensions_of_bonding": 3, "is_polar": false, "nearest_neighbours_Å": {"Pd–Sb": 2.57, "Pd–Bi": 2.76, "Ca–Pd": 3.4}, "neighbours": {"Ca": "8 Pd (4 at 3.40 and 4 at 3.55 Å), 6 Sb (4 at 3.43 and 2 at 3.77 Å) and 2 Bi at 3.77 Å [1 more Sb at 3.91 Å]", "Pd1 and Pd2": "4 Sb at 2.68 Å, 4 Pd at 3.24 Å and 4 Ca at 3.40 Å", "Pd3": "3 Sb (1 at 2.57 and 2 at 2.76 Å), 2 Bi at 2.76 Å and 4 Ca at 3.55 Å", "Bi": "4 Pd at 2.76 Å, 4 Sb at 3.24 Å and 4 Ca at 3.77 Å [distorted cuboctahedron]", "Sb1": "4 Pd at 2.76 Å, 4 Bi at 3.24 Å and 4 Ca at 3.77 Å [distorted cuboctahedron]", "Sb2": "5 Pd (1 at 2.57 and 4 at 2.68 Å) and 4 Ca at 3.43 Å [1 more Ca at 3.91 Å]"}, "lowest_mixture_of_other_formulas": [{"formula": "CaPdSb", "space_group": "Pnma", "share_of_atoms": 0.6, "formation_energy_eV_per_atom": -1.014, "structure_is_from": "the Materials Project"}, {"formula": "Pd2BiSb", "space_group": "Pbcm", "share_of_atoms": 0.4, "formation_energy_eV_per_atom": -0.368, "structure_is_from": "Alexandria"}], "energy_above_that_mixture_meV_per_atom": 44}, "notes_on_the_results": {"notes": ["The formation energy is relative to fcc Ca, fcc Pd (ferromagnetic in r²SCAN, unlike the real metal; the moments lower that metal by about 10 meV per Pd atom), rhombohedral Bi and rhombohedral Sb.", "No lower state came from starting with parallel or opposed spins."]}, "run_times": {"relaxation_and_ground_state": ["The learned potential PET-MAD, first guess at the structure, which DFT may not use (10 atoms): 8 s on 4 vCPUs (Intel Xeon).", "Our DFT code, r²SCAN single point, 8 runs: from 11 s (10 atoms, 128 k-points, light settings) to 49 s (20 atoms, 64 k-points, spin-polarised, light settings) on 4 vCPUs (AMD EPYC), summing to 2.9 min.", "Our DFT code, r²SCAN single point, 2 runs (20 atoms, 64 k-points, spin-polarised, light settings): 23 to 28 s each on 16 vCPUs (AMD EPYC).", "Our DFT code, r²SCAN relaxation (10 atoms, 192 k-points, 5 steps): 14 s on 16 vCPUs (AMD EPYC).", "Our DFT code, r²SCAN single point with band energies (10 atoms, 196 k-points, bands at 111 k-points): 16 s on 16 vCPUs (AMD EPYC).", "Our DFT code, r²SCAN single point with density of states (10 atoms, 147 k-points, 1,176-point k-mesh for the density of states): 19 s on 16 vCPUs (AMD EPYC).", "Our DFT code, r²SCAN+SOC single point with density of states (10 atoms, 147 k-points, 1,176-point k-mesh for the density of states): 48 s on 16 vCPUs (AMD EPYC).", "Together these used 52 vCPU-minutes."]}}